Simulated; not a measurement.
{"formula": "BaIr2O6", "space_group": "R3", "property": "Bader charges", "method": {"name": "r²SCAN, with Bader's analysis of the density", "program": "our DFT code", "known_error": "In our tests on over 100 crystals, our DFT code's and VASP's mean charges of an element differed by 0.01 e in the median, and by about 0.3 e at most, in perchlorates, where our DFT code's match a calculation with all the electrons."}, "notes": ["Sites are numbered by element in the order of the structure's list, and are given only where an element's atoms differ by 0.05 e or more.", "A Bader charge is not an oxidation state: in a salt it's usually smaller, and in an alloy it also counts how the atoms share the space.", "Our own script averages the atoms' charges, and gives any maximum of the density on a bond between two like atoms of a non-metal or metalloid to those atoms.", "Electrons between the atoms, as in an electride, count as an atom's unless the density has a maximum there.", "The values leave out spin–orbit coupling.", "The remaining notes are on the crystal's structure and ground state.", "Without a U, r²SCAN can turn an insulating oxide or halide with moments into a metal.", "The magnetic orders were compared without spin–orbit coupling, which is strong on Ir, and can change which is lowest.", "r²SCAN can give a metal moments that are too large, or that the real one lacks, and can choose the wrong order."], "caution": "The crystal's structure or ground state is in some doubt; see the notes after the results.", "values": {"mean_charges_e": {"Ba": 1.67, "Ir": 2.05, "O": -0.96}, "charges_of_unlike_sites_e": {"O1": -1.03, "O2": -1.0, "O3": -0.93, "O4": -0.92, "O5": -0.88, "O6": -1.0}, "mean_basin_volumes_Å3": {"Ba": 25.2, "Ir": 11.3, "O": 13.3}}, "structure": {"cell": {"a": 13.362, "c": 8.107}, "sites": [["Ba", "9b", 0.089, 0.5469, 0], ["Ir", "9b", 0.0569, 0.6059, 0.5564], ["Ir", "9b", 0.1168, 0.389, 0.6781], ["O", "9b", 0.0018, 0.6401, 0.7638], ["O", "9b", 0.0065, 0.3491, 0.1586], ["O", "9b", 0.0783, 0.2079, 0.0207], ["O", "9b", 0.0876, 0.5448, 0.3555], ["O", "9b", 0.1973, 0.7504, 0.5379], ["O", "9b", 0.2116, 0.7871, 0.8811]], "relaxed_in": "r²SCAN", "starting_structure": "a calculated one from the Materials Project"}, "ground_state": {"method": "r²SCAN", "program": "our DFT code", "energy_above_hull_meV_per_atom": 44, "magnetic_order": "antiferromagnetic"}, "notes_on_the_results": {"notes": ["The basins leave out 9% of the cell, where the density is under 0.001 electrons per bohr³.", "The remaining notes are on the crystal's structure and ground state.", "Another structure of this formula, one from OQMD in space group P-31m, lies 23 meV per atom below the crystal.", "Spin–orbit coupling takes the ground state's density of states at the Fermi level from 0.29 to 0.44 per eV per atom.", "By the formula's charges, its Ir has four 5d electrons, and in an octahedron spin–orbit coupling usually leaves such an ion with no moment (J = 0). So the real crystal may well have no moments on Ir, and no order of them. In our tests K₂OsBr₆ and Ba₂YIrO₆ kept their moments even with the coupling, though both are really non-magnetic (Warzanowski et al., doi:10.1103/PhysRevB.108.125120, 2023; and Hammerath et al., arXiv:1707.06027, 2017).", "Spin–orbit coupling takes the ground state's largest spin moment from 0.44 to 0.28 μB."]}, "run_times": {"this_property": ["Our DFT code, r²SCAN single point with Bader charges (54 atoms, 108 k-points, spin-polarised): 2.6 min on 16 vCPUs (AMD EPYC)."]}}